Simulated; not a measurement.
{"formula": "Zr2VCo2", "space_group": "Immm", "property": "plasma frequency and Fermi velocity", "method": {"name": "r²SCAN", "program": "The DFT code and BoltzTraP2 26.3.1", "known_error": "In our tests on 28 metals, its plasma frequencies missed the measured ones by 13% in the median and were mostly too high, most of all in the magnets Fe and FeSn, at 1.7 and 2.6 times the measured."}, "notes": ["BoltzTraP2 interpolated the bands from 998 irreducible k-points. The sums over the Fermi surface are at 300 K, without spin–orbit coupling. The plasma frequency is Drude's, unscreened. All electrons are taken to have one mean free path λ, which isn't calculated. Correlations that make electrons heavier are left out.", "The remaining notes are on the crystal's structure and ground state.", "r²SCAN puts the magnetic metals Cr, Fe and Co too low in energy beside many of their compounds, so one that has been made can seem unstable, most of all where that element is among its competing phases."], "structure": {"cell": {"a": 3.669, "b": 5.23, "c": 8.211}, "sites": [["Zr", "4i", 0, 0, 0.2992], ["V", "2b", 0, 0.5, 0.5], ["Co", "4g", 0, 0.2592, 0]], "relaxed_in": "r²SCAN", "starting_structure": "a calculated one from the Alexandria database"}, "values": {"plasma_frequency_eV": 3.57, "rms_fermi_velocity_1e5_m_per_s": 2.92, "resistivity_times_mean_free_path_1e-16_ohm_m2": 12.1, "lowest_plasma_frequency_eV": 3.27, "highest_plasma_frequency_eV": 3.88, "resistivity_times_mean_free_path_along_best_axis_1e-16_ohm_m2": 10.7, "resistivity_times_mean_free_path_along_worst_axis_1e-16_ohm_m2": 13.7}, "ground_state": {"method": "r²SCAN", "program": "dft", "energy_above_hull_meV_per_atom": 68, "magnetic_order": "none"}, "notes_on_the_results": {"notes": ["The plasma frequency is 3.88 eV along a, 3.52 along b and 3.27 along c, with a root mean square of 3.57. On their own k-mesh, these sums have 0.90 states per eV and atom at the Fermi level.", "The resistivity times λ is 10.7 × 10⁻¹⁶ Ω m² along a, 12.1 along b and 13.7 along c, with a harmonic mean of 12.1."]}, "run_times": {"this_property": ["r²SCAN single point with band energies, 4 runs (5 atoms, 576 k-points): from 11 s to 18 s (both of those: bands at 320 k-points) on 4 vCPUs (AMD EPYC), summing to 59 s.", "r²SCAN single point with band energies (5 atoms, 576 k-points, bands at 998 k-points): 10 s on 16 vCPUs (AMD EPYC).", "BoltzTraP2, band interpolation and Boltzmann transport, 3 runs (5 atoms): from 5 s (5 bands, 144 irreducible k-points) to 10 s (6 bands, 998 irreducible k-points) on 4 vCPUs (AMD EPYC), summing to 20 s.", "Together these used 7.9 vCPU-minutes."]}}